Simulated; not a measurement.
{"formula": "Sc5CrRu6", "space_group": "Immm", "property": "magnetocrystalline anisotropy and orbital moments", "method": {"name": "r²SCAN with spin–orbit coupling, in the projected form, by second variation, summed by tetrahedra", "program": "dft", "known_error": "On 20 ferromagnetic metals in our tests, given their measured structures and orders, it had the measured easy direction for 16 and the anisotropy constant within a factor of two for 10, but another order can reverse its sign. r²SCAN has no unique form for spins that can tilt. On 60 random magnets with small cells, in the DFT code but with smearing, older PAW data and coarser k-meshes, the spin–orbit part in its multicollinear form, which we trust less, differed from the projected form's by a median of 21%, and had the other sign for 6. In the projected form, second variation came within 10% of self-consistent runs for 56 of the 58 of those that had both."}, "notes": ["The anisotropy is for 0 K, and includes the dipolar energy. We haven't tested the orbital moments against measurements.", "An element's sites are numbered as they come in the structure.", "The remaining notes are on the crystal's structure and ground state.", "r²SCAN puts the magnetic metals Cr, Fe and Co too low in energy beside many of their compounds, so one that has been made can seem unstable, most of all where that element is among its competing phases.", "r²SCAN can give a metal moments that are too large, or that the real one lacks, and can choose the wrong order."], "caution": "Some of these results are doubtful; see the notes after them.", "values": {"anisotropy_constant_MJ_per_m3": 0.021, "anisotropy_energy_meV_per_magnetic_atom": 0.024, "easy_axis": "b", "hard_axis": "c", "direction_is_clear_of_the_k_point_error": false, "spin_magnetisation_T": 0.08, "orbital_moments_μB": {"spins along b": {"Sc2": -0.004, "Sc3": -0.003, "Cr": 0.003, "Ru1": 0.021, "Ru2": 0.018}, "spins along a": {"Sc2": -0.003, "Sc3": -0.004, "Cr": 0.0, "Ru1": 0.02, "Ru2": 0.02}}}, "structure": {"cell": {"a": 4.46, "b": 6.316, "c": 13.368}, "sites": [["Sc", "2a", 0, 0, 0], ["Sc", "4i", 0, 0, 0.3351], ["Sc", "4j", 0.5, 0, 0.1667], ["Cr", "2d", 0.5, 0, 0.5], ["Ru", "4h", 0, 0.2384, 0.5], ["Ru", "8l", 0, 0.2562, 0.1609]], "relaxed_in": "r²SCAN", "starting_structure": "a calculated one from the Alexandria database"}, "ground_state": {"method": "r²SCAN", "program": "dft", "energy_above_hull_meV_per_atom": 26, "magnetic_order": "ferromagnetic"}, "notes_on_the_results": {"notes": ["Spin–orbit coupling is added to the collinear state by second variation. In r²SCAN the spin moments within atomic spheres are Sc3 0.04, Cr 2.17, Ru1 −0.22, Ru2 −0.17 μB.", "The easiest direction comes out as b. Spins along a cost 0.024 meV per magnetic atom more, and along c, the hardest, 0.068. The barrier between the first two is K = 0.021 MJ/m³, to within about 0.044 from the k-points and how they are summed. K is too near its error, so which direction is easier isn't settled.", "In meV per magnetic atom, the energy along a less that along b is made of +0.068 from spin–orbit coupling in second variation with smearing, −0.041 from removing the smearing and −0.003 from the dipolar fields between the atoms (without a sample's shape). Half the change in each element's spin–orbit energy is Sc −0.001, Cr −0.020, Ru +0.090. That splits what two elements cause together equally between them, and would add up to the first part if second order were exact. The shares leave out what removing the smearing adds, so they are at best a rough guide to which element causes the anisotropy.", "Orbital moments are means over a site's atoms, projected on orthogonalised (Löwdin) atomic orbitals, in second variation, and positive where parallel to the atom's spin.", "The anisotropy field 2|K|/M would be 0.65 T and the hardness 2.03, but no field, magnetic hardness or energy product is given as a value, since K's sign isn't settled.", "The dipolar part is summed over the spin density of the run without spin–orbit coupling. It leaves out each atom's field on itself, taking an atom to be all the points that lie nearest to it.", "In its projected form, r²SCAN sees the spin density only along the direction that is being tested, so a tilt of the spins away from that direction has no exchange field.", "The finest k-mesh has 1,944 points. The directions' energies are summed on it by tetrahedra, which have no smearing but converge more slowly with the k-mesh. The density, the spin and orbital moments and the elements' shares have a Gaussian smearing of 0.1 eV. The PAW data and the cutoff, of 528 eV, are the defaults of the DFT code."]}, "run_times": {"this_property": ["r²SCAN single point (12 atoms, 243 k-points, spin-polarised): 29 s on 4 vCPUs (Intel Xeon).", "NumPy and SciPy, dipolar sum over the spin density: 5 s on 4 vCPUs (Intel Xeon).", "r²SCAN single point with force-theorem magnetic anisotropy, continued from the converged state (12 atoms, 243 k-points, 1,944-point k-mesh for the non-self-consistent bands, spin-polarised): 5.5 min on 4 vCPUs (Intel Xeon).", "Together these used 24 vCPU-minutes."]}}